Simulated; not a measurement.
{"formula": "NiRh4CuGa2", "space_group": "P4/mmm", "property": "electric field gradients and quadrupole couplings", "method": {"name": "r²SCAN", "program": "our DFT code", "known_error": "In our tests on 74 crystals, none a known magnet or with a U, 83 quadrupole couplings lay typically 10% from the measured ones, but small ones can be far off, and in four salts with nearly degenerate d orbitals Fe's Mössbauer splittings were mostly 1.6 to 3 times too large."}, "notes": ["The gradients are for atoms at rest. Vzz is the tensor's principal value of largest size. A coupling is the size of eQVzz/h, for the isotope's tabulated quadrupole moment Q (Stone, IAEA, INDC(NDS)-0833, 2021). A site's number counts its element's sites in the structure's order.", "The gradient at Ni is less sure than the known error says. In our repeats of gradients over 0.3 × 10²¹ V/m² that passed our other checks, our DFT code's and VASP's sizes differed by over a quarter at 17 of 48 sites of Ni and 12 of 44 of Ir, against 4% of all others.", "The gradients are those of the magnetic state, whose order, uneven filling of the orbitals or slight distortion can give a site a gradient or an asymmetry that the structure's symmetry forbids. Where it makes a site's atoms differ, the largest is given. An NQR line leaves out the hyperfine field of that order, which would split it.", "The remaining notes are on the crystal's structure and ground state.", "r²SCAN can give a metal moments that are too large, or that the real one lacks, and can choose the wrong order."], "caution": "Some of these results are doubtful; see the notes after them.", "structure": {"cell": {"a": 4.189, "c": 5.939}, "sites": [["Ni", "1a", 0, 0, 0], ["Rh", "4i", 0, 0.5, 0.2474], ["Cu", "1d", 0.5, 0.5, 0.5], ["Ga", "1b", 0, 0, 0.5], ["Ga", "1c", 0.5, 0.5, 0]], "relaxed_in": "r²SCAN", "starting_structure": "a calculated one from the Open Quantum Materials Database"}, "values": {"sites": {"Ni": {"Vzz_1e21_V_per_m2": 1.85, "asymmetry": 0.0, "isotope": "61Ni", "quadrupole_coupling_size_MHz": 7.25, "highest_NQR_line_MHz": 3.63}, "Rh": {"Vzz_1e21_V_per_m2": 1.99, "asymmetry": 0.64}, "Cu": {"Vzz_1e21_V_per_m2": 0.46, "asymmetry": 0.0, "Vzz_axis": "along c", "isotope": "63Cu", "quadrupole_coupling_size_MHz": 2.44, "highest_NQR_line_MHz": 1.22}, "Ga1": {"Vzz_1e21_V_per_m2": 0.02}, "Ga2": {"Vzz_1e21_V_per_m2": -0.02}}}, "ground_state": {"method": "r²SCAN", "program": "our DFT code", "energy_above_hull_meV_per_atom": 9, "magnetic_order": "ferromagnetic"}, "notes_on_the_results": {"notes": ["At Cu, a coarser mesh of k-points changes the gradient by 12%.", "By Löwdin's projections, Cu's d orbitals hold 9.70 electrons, and dxy + dx²−y² − (dxz + dyz)/2 − dz² is +0.01, with z along the axis of Vzz. These counts move charge from anions to cations, so they compare only between sites with like neighbours, and to about 0.03 electron. A positive imbalance makes Vzz more positive, but uneven p orbitals, which aren't counted, often outweigh it.", "At Ni, Rh, Ga1 and Ga2, a coarser mesh of k-points may change the gradient by up to a quarter, or by 0.04 × 10²¹ V/m² where it is small.", "At Ga1 the asymmetry comes out as 0.00, and 69Ga's coupling and highest NQR line as 0.092 and 0.046 MHz. Only Vzz is given as a value, and it shows only that the gradient is near zero, since in a metal so small a one may be mostly the k-mesh's noise.", "At Ga2 the asymmetry comes out as 0.00, and 69Ga's coupling and highest NQR line as 0.103 and 0.052 MHz. Only Vzz is given as a value, and it shows only that the gradient is near zero, since in a metal so small a one may be mostly the k-mesh's noise."]}, "run_times": {"this_property": ["Our DFT code, r²SCAN single point with electric field gradients, 2 runs (8 atoms, spin-polarised): 30 s (1,694 k-points) and 88 s (3,872 k-points) on 16 vCPUs (Intel Xeon).", "Our DFT code, r²SCAN single point (8 atoms, 1,152 k-points, spin-polarised): 95 s on 4 vCPUs (AMD EPYC).", "Together these used 38 vCPU-minutes."]}}